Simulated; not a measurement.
{"formula": "Na3AlO3", "space_group": "P2_1/c", "property": "band gap", "method": {"name": "HSE06, without phonons or spin–orbit coupling, but for the values that name the coupling", "program": "dft", "known_error": "In our tests on crystals other than halides to which it gave 4 to 6 eV, HSE06 missed 14 measured band gaps by 0.4 eV on average, nearly always too narrow, and 28 edges of absorption by as much, either way."}, "notes": ["Coordinates of k are in the reciprocal axes of the conventional cell."], "values": {"band_gap_eV": 4.47, "gap_type": "indirect", "valence_top_at": "zone-boundary point k = (0.5, 0, 0)", "conduction_bottom_at": "Γ", "least_direct_gap_eV": 4.52, "least_direct_gap_at": "Γ", "band_gap_with_spin_orbit_eV": 4.47}, "structure": {"cell": {"a": 6.322, "b": 6.004, "c": 9.596, "beta": 93.41}, "sites": [["Na", "4e", 0.0783, 0.122, 0.1569], ["Na", "4e", 0.365, 0.1698, 0.9168], ["Na", "4e", 0.3696, 0.7086, 0.8116], ["Al", "4e", 0.1627, 0.5885, 0.0653], ["O", "4e", 0.1156, 0.0521, 0.3989], ["O", "4e", 0.2544, 0.6436, 0.5355], ["O", "4e", 0.3132, 0.0548, 0.6913]], "relaxed_in": "r²SCAN", "starting_structure": "a calculated one from the Alexandria database"}, "ground_state": {"method": "r²SCAN", "program": "dft", "energy_above_hull_meV_per_atom": 25, "band_gap_eV": 3.51, "magnetic_order": "none"}, "notes_on_the_results": {"notes": ["Spin–orbit coupling doesn't change the gap in r²SCAN on this structure, and so is taken not to change HSE06's."]}, "run_times": {"this_property": ["HSE06 single point with band energies (28 atoms, 18 k-points, bands at 6 k-points): 29 s on 16 vCPUs (Intel Xeon).", "r²SCAN+SOC single point with band energies (28 atoms, 24 k-points, with a search for the band edges over many further k-points): 20 s on 16 vCPUs (Intel Xeon).", "Together these used 13 vCPU-minutes.", "Of these, the runs added for a study of the band edges with spin–orbit coupling (methods run: r²SCAN+SOC) used 5.3 vCPU-minutes.", "A calculation may also rest on runs that weren't added for it."]}}